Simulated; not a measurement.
{"film": "amorphous In–Ga–Zn oxide (In:Ga:Zn = 2:1:2)", "defect": "one added H", "method": "Plane-wave PAW DFT in VASP 6.6.1, with the potentials In_d, Ga_d_GW, Zn, O and H, at 450 eV, in a periodic amorphous cell of about 72 metal atoms, made self-consistent at the one k-point (¼, ¼, ¼). Each run begins with a rough one in PBEsol, which in a charged cell gives a BRMIX warning, as it starts from neutral atoms. Every run is a single point at a structure that r²SCAN relaxed in our DFT code, in a cell that a learned potential had quenched. A defect's structure is a minimum from a search about one site. It needn't be the lowest there, nor its charge the stable one. The cell has one defect for about 100 O, and a uniform background cancels any charge. Its O are matched to the perfect film's by the least movement, which also names any vacant site, and a distance from the defect is from the nearest of that site and its H. The O K edge is the absorption of X-rays by one O's 1s electron, in the dipole approximation, as the mean of three polarisations. The cell is made self-consistent, without spin, with a whole 1s electron or half of one taken from that O and from the cell, in the meta-GGA r²SCAN or LAK. With that density held, the empty levels are found at four special k-points. A line's energy is its level, plus the cost in total energy of the whole hole in the same functional, plus one constant for each method, which puts crystalline ZnO's highest peak at 537.6 eV, the median of seven published spectra, which span 1.1 eV. Lines are Gaussians, 1 eV wide at half height, and there are no vibrations or excitations of a second electron. Everything is for 528 to 548 eV. The edge is where the cross-section first reaches 0.25 Mb, the mean energy is weighted by it, and a peak is a maximum that stands out by 3% of the highest. An initial-state shift is the depth of r²SCAN's 1s level with no hole, less the mean in the perfect cell. For that, the levels of the half of the atoms that lie furthest from the defect are aligned with the perfect cell's. The O is the hydroxyl's, or at a vacancy the one within 4 Å whose level the vacancy changes most, up or down. It's compared with the O at the same site of the perfect film. A film's spectrum would be the mean over all its O. The initial-state shifts aren't corrected for the charged defect's periodic images or background. In, Ga and Zn count as bonded to O within 2.65, 2.35 and 2.5 Å, and to H within 2.45, 2.2 and 2.25, and H to O within 1.3.", "film's_making": "The film is modelled by 7 cubic, periodic and stoichiometric cells of 161 atoms, with no surface and no hydrogen of their own. A learned potential cooled each from a melt, at 10 K/ps from 1,900 to 700 K, at no pressure. 1 more of this film's cells was dropped for beginning to crystallise. r²SCAN relaxed the cells to zero pressure, though a cube keeps a shear stress of about 1 GPa, and aged them: it put a vacancy (neutral, and +2) or a proton at each O, or a hydride beside each metal atom, relaxed, undid that and relaxed again, and kept any form that was over 0.04 eV lower with no O–O or metal–metal bond. A wider search can still find lower ones. A sputtered or ALD film isn't made so, and its structure may differ.", "known_errors": "At three sites in r²SCAN with a whole hole, a 3×3×3 mesh in place of the four k-points changed the cross-section by 1% on average, and moved the edge and peaks by at most 0.1 eV, though a faint peak can come or go. No larger cell was tried, and no second code has repeated a spectrum.", "lab_check": "Six measured peaks of crystalline β-Ga₂O₃, In₂O₃ and Mg(OH)₂ were compared with our nearest ones. On the scale that we had fixed beforehand, from the highest peaks of ZnO and MgO, r²SCAN's with a whole hole were 1.0 eV off on average, or 30% of the peaks' spacing, which misses our bar of 15%. That matched different peaks of MgO, so after seeing the spectra we set the scale here on ZnO alone. On it the miss is 0.5 eV (15%) with a whole hole in either functional, which is no fresh test. Half a hole does as well on the oxides, but gives no separate first peak in the hydroxide. The heights weren't checked, and we found no measured spectrum of a film like these or of a defect.", "series": "O K edges: added H atoms in amorphous In–Ga–Zn oxide (In:Ga:Zn = 2:1:2)", "cell": {"name": "cell 3, site 116", "atoms_with_no_defect": "In28 Ga14 Zn28 O91", "side_Å": 12.62, "film's_density_g/cm³": 6.03}, "charge": "+1", "hydrogen_is": "a hydroxyl", "atoms_within_4_Å_of_the_defect_or_described_below,_by_their_numbers_in_this_cell,_xyz_in_Å": "H 161: 0.00 0.00 0.00; O 87: -0.10 -0.36 -0.95; O 105: 0.27 0.36 1.45; Ga 41: 1.65 -0.92 -1.36; Ga 36: -1.15 -0.71 1.92; Zn 63: -0.84 0.86 -2.39; O 101: 1.92 1.86 -0.55; In 17: 0.62 2.48 1.04; O 116: 2.68 -0.98 0.15; Zn 65: -1.14 -1.98 -1.89; O 152: -2.64 -1.08 0.90; In 1: 1.80 -1.15 2.24; O 117: -0.94 3.05 -0.42; O 73: -0.20 -2.20 2.39; Ga 30: -3.30 0.02 -0.48; O 130: -2.67 1.23 -1.81; O 107: 2.17 0.19 -2.78; O 70: 1.19 -2.47 -2.26; O 126: -0.61 -0.75 -3.56; O 145: -1.31 -3.48 -0.30; O 97: -3.34 1.50 0.89; O 122: -3.12 -1.57 -1.57; In 21: 3.73 0.99 -0.06; O 134: -2.20 0.03 3.25", "O": "atom 87", "is": "a hydroxyl's O", "neighbours_(and_how_many_O_each_metal_has)": "Ga at 1.88 Å (4 O), Zn at 2.03 Å (4 O), Zn at 2.14 Å (6 O); H at 1.020 Å", "from_the_defect_Å": 1.02, "in_the_perfect_film": "Ga at 1.87 Å (4 O), Ga at 1.97 Å (4 O), Zn at 2.05 Å (6 O), Zn at 2.06 Å (4 O)", "moved_from_there_Å": 0.3, "initial-state_shift_in_r²SCAN_eV": 0.89, "of_which_the_change_from_the_perfect_film_eV": 0.45, "absorption_in_the_perfect_film": {"cross-section_in_Mb_at_every_0.5_eV_from_528_eV": {"r²SCAN, whole hole": "0.00 0.00 0.00 0.00 0.00 0.00 0.01 0.02 0.05 0.11 0.19 0.32 0.54 0.96 1.50 1.76 1.47 1.04 0.74 0.64 0.76 0.95 1.00 0.82 0.64 0.53 0.43 0.37 0.33 0.28 0.26 0.27 0.29 0.30 0.31 0.36 0.40 0.39 0.34 0.32 0.34", "r²SCAN, half a hole": "0.00 0.00 0.00 0.00 0.00 0.01 0.02 0.05 0.08 0.12 0.17 0.25 0.41 0.74 1.20 1.56 1.62 1.28 0.91 0.85 1.02 1.27 1.28 1.07 0.92 0.77 0.63 0.55 0.44 0.38 0.37 0.36 0.35 0.35 0.39 0.45 0.46 0.41 0.38 0.39 0.42", "LAK, whole hole": "0.00 0.00 0.00 0.00 0.00 0.00 0.01 0.02 0.06 0.11 0.19 0.33 0.56 1.00 1.52 1.70 1.37 0.97 0.69 0.60 0.70 0.89 0.97 0.81 0.62 0.51 0.41 0.35 0.32 0.27 0.26 0.27 0.29 0.29 0.31 0.35 0.39 0.38 0.34 0.32 0.34"}, "peaks_in_eV_(and_Mb)": {"r²SCAN, whole hole": "535.4 (1.76), 538.8 (1.01), 546.1 (0.41)", "r²SCAN, half a hole": "535.8 (1.64), 538.7 (1.32), 545.8 (0.47)", "LAK, whole hole": "535.4 (1.71), 538.9 (0.98), 546.1 (0.40)"}, "edge_eV": {"r²SCAN, whole hole": 533.27, "r²SCAN, half a hole": 533.51, "LAK, whole hole": 533.24}, "mean_energy_eV": {"r²SCAN, whole hole": 538.68, "r²SCAN, half a hole": 539.08, "LAK, whole hole": 538.66}}, "absorption_with_the_defect": {"cross-section_in_Mb_at_every_0.5_eV_from_528_eV": {"r²SCAN, whole hole": "0.00 0.00 0.00 0.00 0.00 0.00 0.00 0.00 0.01 0.02 0.05 0.10 0.17 0.26 0.41 0.73 1.16 1.35 1.13 0.85 0.70 0.76 1.11 1.64 1.77 1.28 0.77 0.54 0.52 0.57 0.50 0.37 0.31 0.31 0.32 0.32 0.34 0.41 0.44 0.40 0.36", "r²SCAN, half a hole": "0.00 0.00 0.00 0.00 0.00 0.00 0.00 0.01 0.02 0.04 0.07 0.11 0.15 0.20 0.30 0.54 0.88 1.15 1.20 0.97 0.72 0.73 0.98 1.20 1.23 1.27 1.22 1.02 1.02 1.12 0.95 0.67 0.53 0.47 0.43 0.42 0.48 0.52 0.50 0.45 0.43", "LAK, whole hole": "0.00 0.00 0.00 0.00 0.00 0.00 0.00 0.00 0.00 0.02 0.04 0.09 0.16 0.25 0.39 0.69 1.12 1.36 1.16 0.86 0.69 0.73 1.04 1.57 1.75 1.30 0.79 0.53 0.48 0.52 0.50 0.39 0.31 0.30 0.31 0.32 0.33 0.38 0.43 0.41 0.36"}, "peaks_in_eV_(and_Mb)": {"r²SCAN, whole hole": "536.4 (1.35), 539.8 (1.81), 546.9 (0.44)", "r²SCAN, half a hole": "536.8 (1.22), 540.6 (1.28), 542.5 (1.12), 546.6 (0.53)", "LAK, whole hole": "536.5 (1.36), 539.9 (1.77), 547.1 (0.44)"}, "edge_eV": {"r²SCAN, whole hole": 534.46, "r²SCAN, half a hole": 534.8, "LAK, whole hole": 534.5}, "mean_energy_eV": {"r²SCAN, whole hole": 539.88, "r²SCAN, half a hole": 540.54, "LAK, whole hole": 539.89}}, "change_from_the_perfect_film_eV": {"edge": {"r²SCAN, whole hole": 1.19, "r²SCAN, half a hole": 1.3, "LAK, whole hole": 1.26}, "mean energy": {"r²SCAN, whole hole": 1.2, "r²SCAN, half a hole": 1.46, "LAK, whole hole": 1.23}}, "run_times": ["r²SCAN ground state, with core levels and field gradients, in VASP, 2 runs (161 to 162 atoms): 564 to 598 s each on 16 vCPUs (AMD EPYC).", "r²SCAN single point with a core hole, and its absorption at that density, in VASP, 2 runs (161 to 162 atoms): 1,723 to 2,191 s each on 16 vCPUs (AMD EPYC).", "r²SCAN single point with half a core hole, and its absorption at that density, in VASP, 2 runs (161 to 162 atoms): 1,729 to 2,148 s each on 16 vCPUs (Intel Xeon).", "LAK single point with a core hole, and its absorption at that density, in VASP, 2 runs (161 to 162 atoms): 2,285 to 2,981 s each on 16 vCPUs (Intel Xeon).", "LAK ground state, with core levels and field gradients, in VASP, 2 runs (161 to 162 atoms): 925 to 985 s each on 16 vCPUs (AMD EPYC)."]}